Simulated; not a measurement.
{"formula": "Y3Ni7Zn2", "space_group": "R-3m", "property": "optical response and colour of a metal", "method": {"name": "r²SCAN", "program": "dft", "known_error": "In our tests on 21 metals, its reflectance near 633 nm missed the measured one by 4 percentage points in the median, but by 19 to 28 in copper, TiN and AuAl₂, and in an earlier test by 38 in VN."}, "notes": ["The spectrum is that of independent particles, without local fields or spin–orbit coupling. The free electrons' damping isn't calculated, but taken as 0.1 eV. The transitions between bands are smeared by 0.1 eV, and their lifetimes, which would smooth peaks and dips, are left out.", "A reflectance is a flat surface's at normal incidence, and the colour is that of its mirror reflection in daylight. They and ε are means over polarisations. The film is free-standing and has that mean ε, and the sunlight is AM1.5G. The sphere is far smaller than the wavelength, and a value for a range is a mean over photon energy.", "The lowest plasmon is taken as the first energy at which ε₁ rises through zero with an ε₂ under 2, or under 5 if that zero is sharp. The strongest peak of energy loss can lie far higher. Over 8 eV ε₁ often grazes zero, so the plasmon can be many eV wide, and another zero could have counted. Its energy hasn't been tested against measurement."], "values": {"unscreened_plasma_energy_of_free_electrons_eV": 2.9, "least_unscreened_plasma_energy_over_polarisations_eV": 2.28, "polarisation_of_plasmon_and_onset": "along c", "lowest_plasmon_eV": 13.2, "interband_onset_eV": null, "reflectance_percent": {"450 nm": 54, "550 nm": 60, "633 nm": 64, "650 nm": 64}, "permittivity_at_633_nm": {"ε1": -8.5, "ε2": 21}, "interband_ε2": {"0.5 eV": 112, "0.75 eV": 79, "1 eV": 52, "1.25 eV": 32, "1.5 eV": 29, "2 eV": 20, "3 eV": 12, "5 eV": 6.4}, "plasmonic_quality_−ε1/ε2_at_633_nm": 0.41, "colour_CIELAB": {"L*": 82, "a*": 1, "b*": 6, "C*": 6}, "sunlight_absorbed_by_an_opaque_piece_percent": 36, "daylight_through_a_10_nm_film_percent": 25, "width_of_hyperbolic_range_eV": 0.0, "absorption_of_a_small_sphere_in_water_um2_per_um3": {"400 to 700 nm": 18, "700 to 1350 nm": 4.1}, "mean_interband_ε2_from_800_to_2500_nm": 57}, "structure": {"cell": {"a": 5.07, "c": 23.75}, "sites": [["Y", "3a", 0, 0, 0], ["Y", "6c", 0, 0, 0.1397], ["Ni", "3b", 0, 0, 0.5], ["Ni", "18h", 0.1659, 0.8341, 0.4162], ["Zn", "6c", 0, 0, 0.3329]], "relaxed_in": "r²SCAN", "starting_structure": "a calculated one from the Alexandria database"}, "ground_state": {"method": "r²SCAN", "program": "dft", "energy_above_hull_meV_per_atom": 6, "magnetic_order": "none"}, "notes_on_the_results": {"notes": ["The free electrons' plasma energy is 2.90 eV (2.3 across c and 3.8 along c). The plasmon is given for light polarised along c, where the crystal conducts best. That polarisation's ε₁ first rises through zero at 10.32 eV, but with an ε₂ of 2.1 that is too damped to count as a plasmon. With such a loss a zero counts only if its width is under a fifth of its energy, and this one's width is 4.86 eV. The lowest zero that is sharp, or has little loss, is the plasmon at 13.20 eV.", "For light polarised along c, the ε₂ of the transitions between bands is already over 1 at 0.3 eV, the lowest energy that is looked at, so no onset is given. A clear window, in which it stays under 1 just above the plasmon, is looked for only where the plasmon lies under 5 eV.", "At 633 nm, depending on the polarisation, it reflects 62% across c and 67% along c, a contrast of 5 points.", "The absorption of a small sphere of it in water has no strong, clear peak between 0.5 and 5 eV, but rises to 81 μm² per μm³ by 5 eV. The sphere's plasmon needs ε₁ near −3.5 and a small ε₂.", "From 0.3 eV, the lowest energy that is looked at, to 0.83 eV, ε₁ is negative for one polarisation and positive for another. But to count as hyperbolic it has to be larger in size than ε₂ in both, and no such range is 0.05 eV wide. Within that stretch it comes nearest at 0.32 eV, where ε is 38 + 104i across c and −56 + 206i along c."]}, "run_times": {"this_property": ["r²SCAN single point with independent-particle optics (12 atoms, 392 k-points, 199 bands, k·p interpolation between the k-points): 2.7 min on 4 vCPUs (AMD EPYC)."]}}